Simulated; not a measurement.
{"formula": "La4AlSbN", "space_group": "Cmcm", "property": "magnetic moments under pressure", "method": {"name": "r²SCAN+rVV10, from cells of slightly less and more volume with the shape and atoms relaxed, at 0 K", "program": "dft", "known_error": "In our tests of r²SCAN on three strongly magnetic metals, the net moment's fall with pressure was within 12% of the measured one in two of them, but three times too small in YFe₂, and in 29 crystals whose d ln m/d ln V was 1 or more, another meta-GGA found no magnetic order in half, and typically differed by a factor of two in the rest."}, "notes": ["The values leave out spin–orbit coupling."], "caution": "Some of these results are doubtful; see the notes after them.", "structure": {"cell": {"a": 6.984, "b": 16.699, "c": 7.002}, "sites": [["La", "4c", 0, 0.0815, 0.25], ["La", "4c", 0, 0.4148, 0.25], ["La", "8d", 0.25, 0.25, 0], ["Al", "4c", 0, 0.8859, 0.25], ["Sb", "4c", 0, 0.6091, 0.25], ["N", "4c", 0, 0.2366, 0.25]], "relaxed_in": "r²SCAN+rVV10", "starting_structure": "a calculated one from the Alexandria database"}, "values": {"log_moment_slope_with_log_volume": null, "hydrostatic_bulk_modulus_GPa": 59.4}, "ground_state": {"method": "r²SCAN+rVV10", "program": "dft", "energy_above_hull_meV_per_atom": 100, "magnetic_order": "ferromagnetic", "kind_of_order_is_decided_in_this_method": false}, "notes_on_the_results": {"notes": ["With 2% less and more volume (steps of 0.02 in ln V), and the shape and atoms relaxed, in the same magnetic order, the pressure changes by +1.24 and −1.14 GPa, which is a bulk modulus of 59.4 GPa. Each 1% of volume changes a by 0.30%, b by 0.41% and c by 0.29%.", "The integral of the spin density's size, which is 0.10 μB per atom, changes by −5.04% when squeezed and by +10.36% when stretched. Those make no single slope, as where the spin state changes. The squeezed side alone gives a d ln m/d ln V of 2.52 and the stretched side 5.18, and neither counts as a result.", "Its elastic constants didn't settle whether the structure is mechanically stable, and these results are for it with its symmetry kept.", "The remaining notes are on the crystal's structure and ground state.", "Started from a learned potential's guess instead, DFT relaxes the crystal into another form, with space group Cmcm and 29.37 Å³ per atom, which is 8 meV per atom lower, and which the energy above the hull doesn't count.", "The magnetic order is undecided, since a rougher run with opposed spins, which are slight within the atomic spheres, ended near or below parallel spins and wasn't followed up. DFT often gives a metal weak moments that the real one lacks, so this one's may not be real."]}, "run_times": {"this_property": ["r²SCAN+rVV10 relaxation in a fixed cell, 6 runs (14 atoms, 200 k-points, spin-polarised): from 50 s to 3.1 min (both of those: 4 steps) on 16 vCPUs, summing to 12 min."]}}